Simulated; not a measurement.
{"film": "amorphous In–Sn oxide (In:Sn = 5:1)", "defect": "one added H", "series": "Added H atoms in amorphous In–Sn oxide (In:Sn = 5:1), from site to site", "method": "Plane-wave PAW DFT in our DFT code, at the one k-point (¼, ¼, ¼) and at the film's own fixed lattice. r²SCAN found the structures, with the middle of a smooth cutoff at 330 eV in the searches and then at 540 eV. HSE06, DD-PBE0 and HISS are single points at those structures, at 510 eV. DD-PBE0 has 1/ε∞ = 0.242 of exact exchange, by the film's calculated ε∞, and HISS is a double range-separated hybrid. An even number of electrons was relaxed without spin, and then tested for a lower magnetic state in r²SCAN, but in the hybrids only at saddles with a narrow gap. \"HSE06, relaxed\" is no single point, but has each structure converged again in HSE06. At each charge DFT relaxed starting structures about the site, and for a full shell that stayed there a learned potential proposed more. The lowest form at the site was taken, which needn't be the lowest in the cell. Where hops were searched, it then settled, step by step, into any lower minimum that it reaches with its electrons kept, either over less than 0.2 eV or, if that minimum is no hop away, by a way no higher than its lowest hop. Values are for the settled form unless they say otherwise. H was searched throughout one sphere, of radius 3.5 Å about an O, so its forms lie at different places. At +1 it's a hydroxyl. At −1 it was searched as H⁻ on metal, and separately as a hydroxyl beside two electrons that metals trap within 4.2 Å of the H, and a level takes the lower of those in each method unless it says otherwise. That second search mostly began by drawing two metals together as the O between them made way, or by making room for a lone pair on any Sn, Sb or Ge. It had no learned potential, hops or settling, so how fast its form arises is unknown, and charge 0 wasn't started from it. A formation energy has the Fermi level at the conduction edge, counts O from ½O₂ and H from ½H₂ at rest, and has Kumagai and Oba's correction for a charge's images. A level (q/q′) is the Fermi level at which those charges tie. Levels are counted from the same method's conduction edge in the perfect cell, with its atoms at rest, so a negative one is in the gap and a positive one in the band. That edge is at Γ, from a 2×2×2 mesh. Electrons that spread over more than a quarter of the atoms are the band's, and give no value. Atoms' shares and charges, lengths and harmonic wavenumbers are r²SCAN's. A free energy adds the ideal gas and three modes for each atom that comes or goes, and no other change in the film's vibrations or edges. To see whether the glass itself had relaxed, each full shell's form was undone, with any missing O put back in the best of up to 25 holes. A form one hop away wasn't, and may include such a gain. It's the end of one of the lowest few hops, and others may end lower. A metal counts as bonded to O and to H within 2.65 and 2.45 Å for In and 2.6 and 2.35 Å for Sn. A bond to O is broken or made if it passes that by 0.15 Å on both sides. Coordinates are in Å from the O, the vacant site, the H or the middle of two H.", "film's_making": "The film is modelled by 6 cubic and periodic cells of 155 atoms, with no surface and no hydrogen of their own. They're fully oxidised (In at +3, Sn at +4), so no cation dopes them, and they have no carriers. A learned potential cooled each from a melt, at 30 K/ps from 1,900 to 700 K, at no pressure. Its cations began mixed at random, and cells so small can't show whether they would separate. 3 more of this film's cells were dropped for beginning to crystallise. r²SCAN relaxed the cells to zero pressure, though a cube keeps a shear stress, mostly of 1 to 2 GPa, and aged them: it put a vacancy (neutral, and +2) or a proton at each O, or a hydride beside each metal atom, relaxed, undid that and relaxed again, and kept forms that were over 0.04 eV lower with no O–O or metal–metal bond. A wider search can still find lower ones. A sputtered or ALD film isn't made so, and its structure may differ.", "known_errors": "A random sample of defects was repeated, across some tens of amorphous oxides of In or Sn with various other cations. At the same structures, 34 r²SCAN levels differed in VASP by 0.03 eV, and 70 formation energies by 0.05 (root mean squares; 2 and 4% of the gap). From each method's conduction edge, 136 levels lay on average 0.53 eV higher in r²SCAN than in the RPA with G₀W₀'s edge, and 0.38 higher in HSE06 (20 and 14% of G₀W₀'s gap). DD-PBE0's and HISS's differed from the RPA's by 2 and 4% of it (root mean squares), though their gaps are 19 and 23% wider. None of those was a one-electron level, or that of a hydroxyl's own search. At 16 sites in ten oxides with other cations than In, Ga and Zn, about 50% more starts were added to r²SCAN's search for a hydroxyl at −1. Fourteen kept their energy within 0.05 eV. One came out 0.09 eV higher, and one 0.74 lower, which lowers its level by about a third of r²SCAN's gap. The following tests are of the same methods in amorphous In–Ga–Zn oxides. At 34 sites r²SCAN's search was repeated with twice the effort and another seed. Of their 60 forms, 49 kept their energy within 0.05 eV. Seven came out lower, by up to 0.4 eV (about 30% of r²SCAN's gap), and four higher, by up to 0.75. Forms in five compositions were relaxed again in cells eight times as large, in r²SCAN at the lower cutoff and with no new search. Some bare vacancies then gave their electrons to the band, and fell by 0.4 to 1.5 eV (30% of r²SCAN's gap or more), so the small cell can hold forms that a film wouldn't. They were all three neutral ones whose filled level lay within 0.3 eV of the conduction edge, three of 13 from there to 0.7, and seven of nine at +1 within 0.6, but none of 13 deeper forms. With electrons kept at the defect, 39 levels moved by 0.05 eV (root mean square; 4% of that gap), and 81 formation energies by 0.06, but 20 others, in which more than five atoms move over 0.5 Å, by 0.18 (15%). Those tests were made before the hydroxyl was searched at −1. With about twice the starts its energy stayed within 0.05 eV at 17 of 24 sites, fell at six, by up to 0.3 eV (about 25% of r²SCAN's gap), and rose at one, by 0.4. A site then also starts from the whole cell's other minima, which lowered about one in eight, by a median of 0.3 eV and up to 1.2. Others may be missed by as much. In cells eight times as large, 20 forms with two electrons trapped beside one H were relaxed again too. Five of the nine whose filled level lay over r²SCAN's conduction edge or within 0.3 eV of it gave them to the band, but none of 11 deeper ones. With their electrons kept, their levels moved by 0.05 eV (root mean square; 3% of r²SCAN's gap). With the hydroxyl, 13 r²SCAN levels differed in VASP by 0.02 eV (2% of the gap), and 11 lay on average 0.57 eV over the RPA's, HSE06's 0.36 over, DD-PBE0's 0.04 under and HISS's 0.06 over (19, 12, 1 and 2% of G₀W₀'s gap). The correction for images puts its whole charge at the H, which by a model of two point charges lowers its level by about 0.02 eV.", "lab_check": "Nothing that this method gives for defects in this film has been checked against measurements. Against six measured amorphous oxides with Sn or Mg, HSE06's gaps were on average 31% too narrow, and HISS's and DD-PBE0's 12 and 15% off (root mean squares). What follows is of the same method in oxides of In, Ga and Zn alone. We found no measured thermodynamic level or formation energy of this defect in an amorphous film, so those and their trends with composition are unchecked. r²SCAN and HSE06 make H a shallow donor in crystalline ZnO, In₂O₃ and β-Ga₂O₃, as H or muonium is observed to be, while DD-PBE0 and HISS put its (+1/−1) level 0.3 eV under β-Ga₂O₃'s conduction edge. In dense amorphous InGaZnO₄ each method makes the lowest H⁺ stabler than the lowest H⁻ up to the conduction edge, in all eight cells, and in HSE06 no neutral atom was stable at any of 58 sites, as measured carriers and muons imply. A hydroxyl beside two trapped electrons, which was searched after that check, is stabler than the cell's lowest H⁺ at the edge in one of them in DD-PBE0 and HISS, and in none in r²SCAN or HSE06. With no bar set, H⁻'s filled level there (at the 50 or so sites where it stood out from the valence band) was on average 27% shallower in HSE06 than a measured state that grows with H but may be OH's, and 3 to 6% deeper in HISS and DD-PBE0. Five of hydrogen's harmonic wavenumbers in crystalline ZnO and In₂O₃ were 5.3% from measured ones in r²SCAN (root mean square, with the stretches' anharmonicity taken out), which just misses our bar of 5%. HSE06's gap of amorphous InGaZnO₄ is 21% under measured ones, and DD-PBE0's and HISS's are 8 to 9% over.", "cell": {"atoms": "In50 Sn10 O95", "side_Å": 12.66, "film's_density_g/cm³": 6.92}, "site": "cell 5, site 128, an O that was chosen at random, apart from its cell's others", "cell's_gap_eV": {"r²SCAN": 1.1, "HSE06": 2.04, "DD-PBE0": 2.65, "HISS": 2.99, "HSE06, relaxed": 2.08}, "calculated_static_permittivity_in_the_correction": 17.0, "charges": [{"charge": "+1", "starting_structures": "57, of which 10 went to another place or bonding", "hydrogen_is": "a hydroxyl", "hydrogen": [{"nearest_O_Å": 1.0, "next_O_Å": 1.63, "between_those_O_Å": 2.62, "nearest_O's_metals": "In at 2.12 Å (5 O), Sn at 2.26 Å (6 O)", "Bader_charge_e": 0.61}], "from_the_chosen_site_Å": 3.49, "film's_change": {"furthest_move": "In by 0.72 Å", "move_over_0.5_Å": "1 In and 1 O", "bonds_broken": "2 In–O", "bonds_made": "1 In–O"}, "atoms_within_3.5_Å_xyz": "H 0.00 0.00 0.00; O -0.98 0.03 -0.21; O 1.53 0.01 0.56; In -1.62 0.72 1.70; O 0.59 -1.75 -1.69; Sn -1.22 -2.12 -0.83; In 1.73 1.79 -0.76; O -0.02 -2.60 0.78; Sn 1.97 -1.99 -0.06; O 0.07 1.61 2.75; O 1.45 1.19 -2.80; In 2.02 0.59 2.64", "H's_wavenumbers_cm⁻¹": [3005, 1201, 1027], "formation_energy_eV": {"r²SCAN": -1.24, "HSE06": -1.19, "DD-PBE0": -0.91, "HISS": -0.84, "HSE06, relaxed": -1.15}, "of_which_the_images'_correction_in_r²SCAN_eV": 0.07}, {"charge": "0", "searched_without": "any start from the hydroxyl beside trapped electrons, which with one electron may be a form too, and the lowest", "starting_structures": "2, of which 2 gave electrons to the conduction band", "no_form": "r²SCAN found none here, and the hybrids weren't tried."}, {"charge": "−1", "searched_as": "H⁻ on metal", "starting_structures": "45, of which 23 gave electrons to the conduction band and 3 went to another place or bonding", "hydrogen_is": "H on metal", "hydrogen": [{"nearest_O_Å": 2.273, "its_metals": "Sn at 1.82 Å (5 O), In at 1.86 Å (5 O)", "Bader_charge_e": -0.44}], "from_the_chosen_site_Å": 2.82, "film's_change": {"furthest_move": "O by 0.85 Å", "move_over_0.5_Å": "3 O and 1 In", "bonds_broken": "1 In–O", "bonds_made": "2 In–O"}, "atoms_within_3.5_Å_xyz": "H 0.00 0.00 0.00; Sn 0.15 -1.52 -0.98; In 0.49 1.36 1.18; O 0.63 1.97 -0.94; O -1.52 -1.79 0.20; O 1.36 -2.06 0.65; O -0.32 0.09 2.73; O -0.59 -0.75 -2.63; O -2.27 1.33 -1.02; O 2.67 0.60 0.75; O 2.06 -1.01 -1.76; In -0.43 -2.00 2.06; In -0.83 1.43 -2.51; In -3.04 -0.35 -0.01; Sn 3.23 -1.27 -0.04", "H's_wavenumbers_cm⁻¹": [1802, 770, 705], "highest_filled_Kohn–Sham_level_with_over_8%_on_H,_where_near_or_over_the_valence_edge_eV": {"r²SCAN": -0.46, "HSE06": -1.28, "DD-PBE0": -1.89, "HISS": -2.12, "HSE06, relaxed": -1.36}, "formation_energy_eV": {"r²SCAN": 2.08, "HSE06": 1.96, "DD-PBE0": 1.69, "HISS": 1.53, "HSE06, relaxed": 1.92}, "of_which_the_images'_correction_in_r²SCAN_eV": 0.08, "a_lower_form_one_hop_away": {"hop": "H moves among the metals", "barrier_in_r²SCAN_eV": 0.5, "formation_energy_eV": {"r²SCAN": 1.91, "HSE06": 1.85, "DD-PBE0": 1.57, "HISS": 1.47, "HSE06, relaxed": 1.81}}, "to_add_for_a_free_energy_eV": {"for its H, against 0.05 bar of H₂": {"100 °C": 0.32}}}, {"charge": "−1", "searched_as": "a hydroxyl beside two trapped electrons", "starting_structures": "114, of which 93 gave electrons to the conduction band, 2 went to another place or bonding and 1 trapped their charge elsewhere in the film", "hydrogen_is": "a hydroxyl", "hydrogen": [{"nearest_O_Å": 0.967, "next_O_Å": 2.22, "between_those_O_Å": 2.67, "nearest_O's_metals": "Sn at 2.16 Å (6 O), In at 2.32 Å (4 O), In at 2.51 Å (6 O)", "Bader_charge_e": 0.55}], "trapped_electrons": {"of_the_highest_filled_level": "In with 4 O has 22% (and gains 0.69 e), In with 4 O has 15% (and gains 0.39 e)", "closest_of_those_metals": "In–In at 2.84 Å, against 3.61 in the perfect film"}, "from_the_chosen_site_Å": 3.32, "film's_change": {"furthest_move": "O by 2.51 Å", "move_over_0.5_Å": "3 O, 1 In and 1 Sn", "bonds_broken": "4 In–O and 1 Sn–O", "bonds_made": "5 In–O and 4 Sn–O"}, "atoms_within_3.5_Å_xyz": "H 0.00 0.00 0.00; O 0.52 -0.31 -0.75; O 0.87 1.94 0.64; O 1.22 -1.27 1.70; Sn 2.13 1.13 -0.77; In 0.58 -2.49 0.05; O -1.55 -1.80 -1.05; O -2.40 0.86 1.15; In -1.32 -0.21 -2.47; In -1.22 2.55 0.30; In 1.48 0.78 2.37; O -1.90 1.62 -1.55; In -2.83 -1.20 0.55; O 3.22 0.62 0.93; O 3.06 -0.60 -1.38; O 1.43 2.00 -2.38", "H's_wavenumbers_cm⁻¹": [3715, 920, 669], "trapped_electrons'_Kohn–Sham_level_eV": {"r²SCAN": -0.23, "HSE06": -0.73, "DD-PBE0": -1.33, "HISS": -1.25, "HSE06, relaxed": -0.91}, "formation_energy_eV": {"r²SCAN": 1.82, "HSE06": 1.83, "DD-PBE0": 1.55, "HISS": 1.77, "HSE06, relaxed": 1.8}, "of_which_the_images'_correction_in_r²SCAN_eV": 0.02, "relaxed_at_+1,_in_r²SCAN_at_the_lower_cutoff": {"over_the_form_given_at_+1_eV": 1.35, "film's_furthest_atom_from_its_first_place_Å": 2.24}}], "level_(+1/−1)_from_the_conduction_edge_eV": {"r²SCAN": 1.53, "HSE06": 1.51, "DD-PBE0": 1.23, "HISS": 1.18, "HSE06, relaxed": 1.47}, "that_level_with_each_form_at_−1_eV": {"searched as H⁻ on metal": {"r²SCAN": 1.66, "HSE06": 1.57, "DD-PBE0": 1.3, "HISS": 1.18, "HSE06, relaxed": 1.53}, "searched as a hydroxyl beside two trapped electrons": {"r²SCAN": 1.53, "HSE06": 1.51, "DD-PBE0": 1.23, "HISS": 1.3, "HSE06, relaxed": 1.47}}, "that_level_with_the_lower_forms_one_hop_away_eV": {"r²SCAN": 1.53, "HSE06": 1.51, "DD-PBE0": 1.23, "HISS": 1.15, "HSE06, relaxed": 1.47}, "stable_charge_at_the_conduction_edge,_before_any_hop": {"r²SCAN": "+1", "HSE06": "+1", "DD-PBE0": "+1", "HISS": "+1", "HSE06, relaxed": "+1"}, "those_methods_agree_on_it": true, "notes": ["In the second form at −1, in r²SCAN, the highest filled level lies over the conduction edge or within 0.3 eV of it, so in a larger cell the band may take its electrons.", "In the second form at −1, the film doesn't go back once the defect is undone, but in r²SCAN stays 1.94 eV over where it began."], "note_on_the_runs": "A run of rough relaxations has up to four, with the time of all and the steps of the longest.", "run_times": ["rough r²SCAN relaxations of a search, in our DFT code, 63 runs (155 to 156 atoms): 71 to 2,567 s each on 4 vCPUs (AMD EPYC, Intel Xeon).", "relaxations with a learned potential, and not DFT, 2 runs (156 atoms): 6 to 7 s each on one shared H100.", "r²SCAN relaxation and single point, in our DFT code, 6 runs (155 to 156 atoms): 243 to 353 s each on 8 vCPUs (AMD EPYC, Intel Xeon).", "single points in HSE06, DD-PBE0, HISS, with the search for lower states, in our DFT code, 4 runs (155 to 156 atoms): 39 to 81 s each on one H100.", "HSE06 relaxation and single point, in our DFT code, 4 runs (155 to 156 atoms): 20 to 22 s each on one H100.", "r²SCAN force constants by finite differences, in our DFT code, 3 runs (156 atoms): 323 to 705 s each on 8 vCPUs (Intel Xeon).", "the molecule H₂ in each method, in our DFT code (2 atoms): 97 s on 8 vCPUs (AMD EPYC).", "single points in r²SCAN, HSE06, DD-PBE0, HISS, with the search for lower states, in our DFT code (155 atoms): 112 s on one H100.", "single points in HSE06, with the search for lower states, in our DFT code (155 atoms): 33 s on one H100."]}